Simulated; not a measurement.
{"formula": "YMg3Ir", "space_group": "P2_1/m", "property": "electric field gradients and quadrupole couplings", "method": {"name": "r²SCAN", "program": "dft", "known_error": "These runs use's own PAW data, which differ from the ground state's."}, "notes": ["The gradients are for atoms at rest. Vzz is the tensor's principal value of largest size. A coupling is the size of eQVzz/h, for the isotope's tabulated quadrupole moment Q (Stone, IAEA, INDC(NDS)-0833, 2021). A site's number counts its element's sites in the structure's order.", "Spin–orbit coupling is left out, which can move the gradients at and beside Ir. In our tests it moved some heavy elements' by next to nothing, and Bi's in Bi₂Se₃ by over half."], "caution": "Some of these results are doubtful; see the notes after them.", "structure": {"cell": {"a": 5.359, "b": 5.818, "c": 7.297, "beta": 105.52}, "sites": [["Y", "2e", 0.1135, 0.25, 0.4095], ["Mg", "2e", 0.0086, 0.25, 0.8901], ["Mg", "4f", 0.4872, 0.5028, 0.7897], ["Ir", "2e", 0.672, 0.25, 0.5356]], "relaxed_in": "r²SCAN", "starting_structure": "a calculated one from the Alexandria database"}, "values": {"sites": {"Y": {"Vzz_1e21_V_per_m2": 9.64, "asymmetry": 0.0}, "Mg1": {"Vzz_1e21_V_per_m2": -1.94, "asymmetry": 0.11, "isotope": "25Mg", "quadrupole_coupling_size_MHz": 9.32, "highest_NQR_line_MHz": 2.79}, "Mg2": {"Vzz_1e21_V_per_m2": 1.3, "asymmetry": 0.58, "isotope": "25Mg", "quadrupole_coupling_size_MHz": 6.24, "highest_NQR_line_MHz": 1.77}, "Ir": {"Vzz_1e21_V_per_m2": 26.6, "asymmetry": 0.4, "Vzz_axis": "towards a neighbouring Y", "isotope": "191Ir", "quadrupole_coupling_size_MHz": 524, "highest_NQR_line_MHz": 269}}}, "ground_state": {"method": "r²SCAN", "program": "dft", "energy_above_hull_meV_per_atom": 40, "magnetic_order": "none"}, "notes_on_the_results": {"notes": ["By Löwdin's projections in the DFT code, Ir's d orbitals hold 8.49 electrons, and dxy + dx²−y² − (dxz + dyz)/2 − dz² is +0.05, with z along the axis of Vzz. These counts move charge from anions to cations, so they compare only between sites with like neighbours, and to about 0.03 electron. A positive imbalance makes Vzz more positive, but uneven p orbitals, which aren't counted, often outweigh it.", "The gradient at Ir is less sure than the known error says.", "At Y, Mg1 and Mg2, a coarser mesh of k-points may change the gradient by up to a quarter, or by 0.04 × 10²¹ V/m² where it is small."]}, "run_times": {"this_property": ["r²SCAN single point with electric field gradients (10 atoms, 1,760 k-points): 3.6 min on 16 vCPUs (Intel Xeon).", "r²SCAN single point with electric field gradients on a coarser k-mesh as a check (10 atoms, 840 k-points): 2.8 min on 4 vCPUs (Intel Xeon).", "r²SCAN single point (10 atoms, 420 k-points): 14 s on 16 vCPUs (AMD EPYC).", "Together these used 73 vCPU-minutes."]}}